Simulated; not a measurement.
{"formula": "BaMo(BO3)2", "space_group": "P-1", "property": "band gap", "method": {"name": "HSE06, without phonons or spin–orbit coupling", "program": "our DFT code", "known_error": "In our one test on a magnet of a 4d or 5d metal HSE06's gap was about 2 eV wider than the measured one, and in 44 magnetic insulators of 3d metals it missed by 0.7 eV on average."}, "notes": ["Whether the gap is direct is judged in the zone of the magnetic cell, which is twice as large as the crystal's primitive cell and folds its bands.", "An atomic sphere holds only a third to three quarters of a 4d or 5d ion's spin.", "The remaining notes are on the crystal's structure and ground state.", "The gap in r²SCAN+U may be too narrow, but a U on Mo or W can also open a gap in a crystal that is really a metal.", "r²SCAN+U can choose the wrong magnetic order, or give one to a crystal that really has none.", "With a U, an order of the d orbitals can distort a crystal far more than it really does."], "caution": "Some of these results are doubtful; see the notes after them.", "structure": {"cell": {"a": 5.026, "b": 5.113, "c": 6.322, "alpha": 91.62, "beta": 111.6, "gamma": 119.34}, "sites": [["Ba", "1a", 0, 0, 0], ["Mo", "1g", 0, 0.5, 0.5], ["B", "2i", 0.462, 0.2264, 0.6999], ["O", "2i", 0.2284, 0.5505, 0.2912], ["O", "2i", 0.2457, 0.3155, 0.7012], ["O", "2i", 0.3977, 0.9395, 0.7209]], "relaxed_in": "r²SCAN+U (U = 2.7 eV on Mo)", "starting_structure": "a calculated one from the Alexandria database"}, "values": {"band_gap_eV": 1.9, "gap_type": "indirect", "least_direct_gap_eV": 1.95, "sizes_of_the_largest_moments_within_atomic_spheres_μB": {"Mo": 1.11}}, "ground_state": {"method": "r²SCAN+U", "program": "our DFT code", "energy_above_hull_meV_per_atom": 29, "band_gap_eV": 1.59, "magnetic_order": "antiferromagnetic"}, "repeats": [{"of": "a hybrid functional", "report": ["VASP repeated HSE06 on the ground state's structure, at the same band edges, and found a gap of 1.90 eV. It ran on a coarse k-mesh. Its gap is corrected by the change in our DFT code's from that mesh to a finer one, which is under 0.01 eV and is included in that figure.", "Moments in HSE06: Mo 1.11 (1.13 before) μB, with a net moment of 0.00 μB per formula unit."], "run_times": {"this_calculation": ["Our DFT code, HSE06 single point with band energies (20 atoms, 6 k-points, bands at 3 k-points, spin-polarised): 20 s on 16 vCPUs (AMD EPYC)."]}}], "notes_on_the_results": {"notes": ["HSE06 can hold up moments and open a false gap in a compound of a 4d or 5d metal that is really a metal, as many ruthenates and molybdates are.", "The remaining notes are on the crystal's structure and ground state.", "The crystal's relaxation began in space group R-3 with 10 atoms in the primitive cell, and didn't keep that symmetry."]}, "run_times": {"this_property": ["Our DFT code, HSE06 single point with band energies, 2 runs (20 atoms, 30 k-points, bands at 8 k-points, spin-polarised): 39 to 41 s each on 16 vCPUs (AMD EPYC).", "Our DFT code, PBEsol+U single point, 2 runs (20 atoms, 18 k-points, spin-polarised): 9 to 10 s each on 4 vCPUs (AMD EPYC).", "Our DFT code, PBEsol+U search for the lowest filling of the orbitals (20 atoms, 18 k-points, spin-polarised, light settings): 47 s on 4 vCPUs (AMD EPYC).", "Together these used 26 vCPU-minutes."]}}